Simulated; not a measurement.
{"formula": "La2CuCoO6", "space_group": "R-3", "property": "band gap", "method": {"name": "HSE06, without phonons or spin–orbit coupling", "program": "dft", "known_error": "In our tests on 44 magnetic insulators of 3d metals, HSE06 missed the measured gap, mostly an edge of absorption, by 0.7 eV on average, and was usually too wide."}, "notes": ["The least direct gap is taken within one spin.", "Coordinates of k are in the reciprocal axes of the conventional cell.", "The remaining notes are on the crystal's structure and ground state.", "r²SCAN binds monovalent Cu in oxides too weakly against divalent Cu and the metal, by about 0.1 eV for each Cu atom in our test against measurement. So it makes Cu₂O unstable against CuO and Cu, though the real one is stable.", "r²SCAN+U can choose the wrong magnetic order, or give one to a crystal that really has none."], "values": {"band_gap_eV": 1.61, "gap_type": "indirect", "valence_top_at": "zone-boundary point k = (0.5, 0, 0.5)", "conduction_bottom_at": "zone-boundary point k = (0, 0.5, 1)", "least_direct_gap_eV": 2.11, "least_direct_gap_at": "zone-boundary point k = (0.5, 0, 0.5)", "sizes_of_the_largest_moments_within_atomic_spheres_μB": {"Co": 2.97, "Cu": 1.01}}, "structure": {"cell": {"a": 5.54, "c": 13.146}, "sites": [["La", "6c", 0, 0, 0.2498], ["Cu", "3a", 0, 0, 0], ["Co", "3b", 0, 0, 0.5], ["O", "18f", -0.0001, 0.4405, 0.2491]], "relaxed_in": "r²SCAN+U (U = 2.3 eV on Co)", "starting_structure": "a calculated one from the Alexandria database"}, "ground_state": {"method": "r²SCAN+U", "program": "dft", "energy_above_hull_meV_per_atom": 3, "band_gap_eV": 0.67, "magnetic_order": "ferrimagnetic"}, "notes_on_the_results": {"notes": ["Both edges belong to the majority spin."]}, "run_times": {"this_property": ["HSE06 single point with band energies (10 atoms, 4×4×4 k-mesh, bands at 1 k-point, spin-polarised): 33 s on 16 vCPUs (AMD EPYC)."]}}